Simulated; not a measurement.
{"formula": "La2IrAu3Al4", "space_group": "P-4m2", "property": "Mössbauer parameters", "of": {"nucleus": "193Ir"}, "method": {"name": "r²SCAN", "program": "dft", "known_error": "These runs use's own PAW data, which differ from the ground state's."}, "notes": ["Spin–orbit coupling is left out, which can move the gradients at and beside Ir and Au. In our tests it moved some heavy elements' by next to nothing, and Bi's in Bi₂Se₃ by over half."], "structure": {"cell": {"a": 4.388, "c": 10.514}, "sites": [["La", "2g", 0, 0.5, 0.2469], ["Ir", "1a", 0, 0, 0], ["Au", "1b", 0.5, 0.5, 0], ["Au", "2g", 0, 0.5, 0.6341], ["Al", "1c", 0.5, 0.5, 0.5], ["Al", "1d", 0, 0, 0.5], ["Al", "2g", 0, 0.5, 0.8785]], "relaxed_in": "r²SCAN", "starting_structure": "a calculated one from the Alexandria database"}, "values": {"sites": {"Ir": {"isomer_shift_mm_per_s": 0.55, "quadrupole_splitting_mm_per_s": -1.34, "Vzz_1e21_V_per_m2": -8.68, "asymmetry": 0, "Vzz_axis": "along c"}}}, "ground_state": {"method": "r²SCAN", "program": "dft", "energy_above_hull_meV_per_atom": 45, "magnetic_order": "none"}, "notes_on_the_results": {"notes": ["The parameters are for atoms at rest. Velocities are for the γ ray of 73 keV. The splitting has the sign of eQVzz, for the ground level's tabulated quadrupole moment Q of +751 mb (Stone, IAEA, INDC(NDS)-0833, 2021).", "At Ir, a coarser mesh of k-points changes the quadrupole splitting by 0.15 mm/s.", "By Löwdin's projections in the DFT code, Ir's d orbitals hold 8.21 electrons, and dxy + dx²−y² − (dxz + dyz)/2 − dz² is −0.12, with z along the axis of Vzz. These counts move charge from anions to cations, so they compare only between sites with like neighbours, and to about 0.03 electron. A positive imbalance makes Vzz more positive, but uneven p orbitals, which aren't counted, often outweigh it.", "The isomer shift is against Ir metal, from the density at the nucleus by a straight line that is fitted to the measured shifts of 7 sites. So few sites make the known error itself unsure, and five of them are complex ions, which we calculated in salts of our own choice."]}, "run_times": {"this_property": ["r²SCAN single point with electric field gradients (10 atoms, 1,960 k-points): 3.4 min on 4 vCPUs (Intel Xeon).", "r²SCAN single point with electric field gradients on a coarser k-mesh as a check (10 atoms, 968 k-points): 2.1 min on 4 vCPUs (Intel Xeon).", "r²SCAN single point (10 atoms, 432 k-points): 34 s on 4 vCPUs (AMD EPYC).", "Together these used 25 vCPU-minutes."]}}